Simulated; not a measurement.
{"formula": "Ba2HgS5", "space_group": "Pnma", "property": "relaxed structure and ground state", "method": {"name": "revPBE", "program": "dft", "in_general": "The crystal is relaxed with density functional theory in a plane-wave PAW code, using revPBE, a GGA functional, with spin. DFT starts from a learned potential's guess (PET-MAD or PET-OMat) where that lies near the starting structure, and from the starting structure too where the guess goes far. A few collinear magnetic orders are tried wherever a moment survives, and the relaxation keeps the starting symmetry unless such an order lowers it. All this is at 0 K, for perfectly ordered crystals, without zero-point energy, spin–orbit coupling, a Hubbard U or long-range dispersion forces."}, "structure": {"cell": {"a": 12.357, "b": 8.979, "c": 8.645}, "sites": [["Ba", "8d", 0.1902, 0.0055, 0.1443], ["Hg", "4c", 0.4911, 0.25, 0.9889], ["S", "4c", 0.1764, 0.25, 0.4423], ["S", "4c", 0.3065, 0.25, 0.9098], ["S", "4c", 0.4728, 0.25, 0.4345], ["S", "8d", 0.0678, 0.5559, 0.8127]], "relaxed_in": "revPBE", "starting_structure": "a measured one from the Crystallography Open Database", "before_relaxation": {"space_group": "Pnma", "cell": {"a": 12.19, "b": 8.677, "c": 8.371}, "sites": [["Ba", "8d", 0.1895, 0.0067, 0.1435], ["Hg", "4c", 0.491, 0.25, 0.9878], ["S", "4c", 0.177, 0.25, 0.4436], ["S", "4c", 0.3062, 0.25, 0.9091], ["S", "4c", 0.4736, 0.25, 0.4327], ["S", "8d", 0.0674, 0.5513, 0.8046]]}}, "values": {"volume_Å3_per_atom": 29.98, "density_g_per_cm3": 4.4, "formation_energy_eV_per_atom": -1.09, "band_gap_eV": 1.69, "least_direct_gap_eV": 1.69, "magnetic_order": "none"}, "measured": ["Measured at an unlisted temperature: a = 12.190 Å, b = 8.677 Å and c = 8.371 Å (Islam et al., Inorganic Chemistry, 2014; COD 4338118). The relaxed volume is 8.3% larger. In the measured cell, the relaxed fractional coordinates put every atom within 0.08 Å of its measured place."], "notes_on_the_results": {"notes": ["Relaxed Ba₂HgS₅: space group Pnma, 32 atoms in the primitive cell, 29.98 Å³ per atom, 4.40 g/cm³", "Neighbours: Ba has 9 S at 3.24 to 3.55 Å. Hg has 2 S at 2.37 and 2.38 Å (178° apart) [2 more S at 3.38 Å]. S1 has 1 Hg at 2.37 Å and 4 Ba (2 at 3.32 and 2 at 3.39 Å). S2 has 1 Hg at 2.38 Å and 4 Ba (2 at 3.25 and 2 at 3.32 Å). S3 has 2 S at 2.10 Å (112° apart) and 4 Ba (2 at 3.54 and 2 at 3.55 Å). S4 has 1 S at 2.10 Å and 3 Ba (1 at 3.24, 1 at 3.29 and 1 at 3.36 Å).", "Formation energy: −1.090 eV per atom, from bcc Ba (space group Im-3m), fcc Hg (space group Fm-3m; revPBE puts this form 1 meV per atom lower than α-Hg) and orthorhombic S₈ (space group Fddd).", "Magnetism: no moments survive from a start with parallel spins.", "Band gap (revPBE): 1.69 eV, direct, at a point near k = (0, 0, 0.42). Here k is in the reciprocal axes of the conventional cell."]}, "run_times": {"this_calculation": ["The learned potential PET-MAD, first guess at the structure, which DFT may not use (32 atoms): 11 s on 4 vCPUs (AMD EPYC).", "revPBE single point (32 atoms, 18 k-points, spin-polarised): 91 s on 4 vCPUs (Intel Xeon).", "revPBE single point (32 atoms, 54 k-points): 11 s on 16 vCPUs (AMD EPYC).", "revPBE relaxation (32 atoms, 18 k-points, 7 steps): 33 s on 16 vCPUs (Intel Xeon).", "revPBE single point with band energies (32 atoms, 18 k-points, bands at 48 k-points): 44 s on 16 vCPUs (Intel Xeon).", "revPBE single point with band energies, 2 runs (32 atoms, 18 k-points): 29 s (bands at 7 k-points) and 41 s (bands at 4 k-points) on 4 vCPUs (Intel Xeon).", "Together these used 35 vCPU-minutes."]}}